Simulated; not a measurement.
{"formula": "Ti5CoSb2", "space_group": "I4/mcm", "property": "relaxed structure and formation energy", "method": {"name": "r²SCAN", "program": "dft", "known_error": "On magnetic metals in our tests, it missed measured formation enthalpies by 0.08 eV per atom and volumes by 2% on average. Its competing phases and elements may have used any of our builds. Put on one zero, their energies agreed within 0.13 meV per atom in nine of ten, but about one magnetic run in fifty ended in another state."}, "notes": ["A learned potential took the relaxation's first steps, and DFT finished it. No distortion of lower symmetry was looked for, except any that an order of spins or orbitals brings, so the crystal may be unstable against one.", "The values with spin–orbit coupling rest on a further run, with no atom moved and the spins started along c. All the others leave it out.", "The hull is built from a list of measured and predicted phases of these elements, in the same method. Most of those were relaxed by a learned potential and then loosely by DFT, which in a few left the potential's cell as it was.", "In our tests the cohesive energies of 22 transition metals missed by 0.4 eV per atom on average, and a compound carries its elements' errors in proportion.", "The states at the Fermi level are averaged over about 0.1 eV.", "A label such as Ti1 counts that element's sites, in the structure's order.", "The formation energy is relative to ω-Ti (lower in r²SCAN than its usual form), ferromagnetic fcc Co (lower in r²SCAN than its usual form) and rhombohedral Sb.", "Our list of phases has no other structure of this formula, so none was compared.", "The relaxed crystal is itself among the listed phases, one from the Materials Project.", "r²SCAN puts the magnetic metals Cr, Fe and Co too low in energy beside many of their compounds, so one that has been made can seem unstable, most of all where that element is among its competing phases. In our tests, the formation energies of CoSb, Co₂P, Zr₂Co, HfCo₂, FeGe, FeSi and Cr₃Si lay about 0.1 to 0.2 eV per atom above measured ones, but those of Pt's alloys with Cr or Fe (CrPt₃, FePt, FePt₃ and Fe₃Pt) lay about as far below.", "r²SCAN can give a metal moments that are too large, or that the real one lacks, and can choose the wrong order."], "values": {"formation_energy_eV_per_atom": -0.475, "energy_above_hull_meV_per_atom": 40, "cohesive_energy_eV_per_atom": 4.63, "band_gap_eV": 0.0, "states_at_fermi_level_per_eV_per_atom": 0.94, "unenhanced_sommerfeld_coefficient_mJ_per_K2_per_mol_of_atoms": 2.23, "density_g_per_cm3": 6.5, "volume_Å3_per_atom": 17.31, "magnetic_order": "ferromagnetic", "kind_of_order_is_decided_in_this_method": true, "net_moment_μB_per_formula_unit": 2.74, "formation_energy_with_spin_orbit_eV_per_atom": -0.474, "band_gap_with_spin_orbit_eV": 0.0, "states_at_fermi_level_with_spin_orbit_per_eV_per_atom": 0.94, "dimensions_of_bonding": 3, "is_polar": false, "nearest_neighbours_Å": {"Ti–Co": 2.56, "Ti–Ti": 2.57, "Ti–Sb": 2.73}, "neighbours": {"Ti1": "10 Ti (2 at 2.57 and 8 at 3.43 Å) and 4 Sb at 2.73 Å", "Ti2": "2 Co at 2.56 Å, 4 Sb (1 at 2.79, 1 at 2.80 and 2 at 3.08 Å) and 9 Ti at 2.95 to 3.43 Å", "Co": "8 Ti at 2.56 Å and 2 Co at 2.57 Å", "Sb": "10 Ti at 2.73 to 3.08 Å"}, "shortest_distances_of_other_pairs_Å": {"Sb–Sb": 3.6}, "lowest_mixture_of_other_formulas": [{"formula": "Ti2Sb", "space_group": "Cmce", "share_of_atoms": 0.75, "formation_energy_eV_per_atom": -0.551, "structure_is_from": "our own calculations"}, {"formula": "TiCo", "space_group": "Pm-3m", "share_of_atoms": 0.25, "formation_energy_eV_per_atom": -0.408, "structure_is_from": "the Materials Project"}], "energy_above_that_mixture_meV_per_atom": 40}, "structure": {"cell": {"a": 10.383, "c": 5.136}, "sites": [["Ti", "4b", 0, 0.5, 0.25], ["Ti", "16k", 0.0698, 0.2019, 0], ["Co", "4a", 0, 0, 0.25], ["Sb", "8h", 0.164, 0.664, 0]], "relaxed_in": "r²SCAN", "before_relaxation": {"source": "a calculated one from the Materials Project", "space_group": "I4/mcm", "cell": {"a": 10.391, "c": 5.143}, "sites": [["Ti", "4b", 0, 0.5, 0.25], ["Ti", "16k", 0.0696, 0.2017, 0], ["Co", "4a", 0, 0, 0.25], ["Sb", "8h", 0.1641, 0.6641, 0]]}}, "run_times": {"relaxation_and_ground_state": ["The learned potential PET-OMat, first guess at the structure, which DFT may not use (16 atoms): 9 s on 4 vCPUs (AMD EPYC).", "r²SCAN single point, 5 runs: from 8 s (16 atoms, 160 k-points, light settings) to 89 s (16 atoms, 160 k-points, spin-polarised, light settings) on 4 vCPUs, summing to 3.4 min.", "r²SCAN single point, 6 runs (spin-polarised): from 13 s (16 atoms, 160 k-points, light settings) to 85 s (32 atoms, 80 k-points, light settings) on 16 vCPUs, summing to 4.2 min.", "r²SCAN single point, 2 runs (32 atoms, spin-polarised): 4 s (80 k-points, light settings) and 5 s (160 k-points) on one H100 GPU.", "r²SCAN relaxation (16 atoms, 160 k-points, spin-polarised, 5 steps): 59 s on 16 vCPUs (Intel Xeon).", "r²SCAN relaxation (32 atoms, 72 k-points, spin-polarised, 5 steps): 6 s on one H100 GPU.", "r²SCAN single point (16 atoms, 160 k-points, spin-polarised, light settings): 2.7 min on 16 vCPUs (Intel Xeon).", "r²SCAN single point, 2 runs (16 atoms, 160 k-points, spin-polarised, light settings): 76 s to 2.5 min each on 4 vCPUs.", "r²SCAN single point, 2 runs (32 atoms, spin-polarised): 72 s (80 k-points, light settings) and 6.0 min (160 k-points) on 4 vCPUs.", "r²SCAN relaxation (32 atoms, 160 k-points, spin-polarised, 5 steps): 2.2 min on 16 vCPUs (AMD EPYC).", "r²SCAN single point with band energies (16 atoms, 320 k-points, bands at 129 k-points, spin-polarised): 29 s on 16 vCPUs (AMD EPYC).", "r²SCAN single point with density of states (16 atoms, 81 k-points, 648-point k-mesh for the density of states, spin-polarised): 46 s on 16 vCPUs (Intel Xeon).", "r²SCAN+SOC single point with density of states (16 atoms, 81 k-points, 648-point k-mesh for the density of states): 3.5 min on 16 vCPUs (AMD EPYC).", "Together these used 4.9 vCPU-hours and 15 s of an H100."]}}